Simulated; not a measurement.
{"fragment": "Ni(CH3N(CH2)CH2CH2N(CH3)CH3)", "formula": "NiC6H15N2", "face": "NiAl(100)", "about": "Part of a network of reactions for the thermal atomic layer deposition of NiAl on itself. The slab was cut from the crystal at rev-vdW-DF2's lattice (a = 2.881 Å), and is 8.6 Å thick, with its lowest 57% of atoms held and Al outermost. In rev-vdW-DF2 its surface energy is 26% above that of the lowest face that was tried, (110), at chemical potentials midway between those of the film's equilibria with its two neighbouring solids. In rev-vdW-DF2's tests of this slab with Cl, CO and an adatom, a finer k-mesh than the energies' moved an energy of adsorption by up to 0.02 eV (1.4%), a wider cell (where the site was the same) by 0.007 eV (0.4%), and more held layers by 0.03 eV (1.9%), where the percentages are of those energies' mean size.", "method": "Plane-wave PAW DFT. rev-vdW-DF2 made the structures and vibrations, from starts that learned potentials proposed, and r²SCAN+rVV10, optB88-vdW and RPBE are single points on those structures. optB88-vdW is close kin to rev-vdW-DF2, so their agreement shows little, and RPBE has no dispersion, so it binds large fragments too weakly. A star marks what is adsorbed. Each fragment is alone in its cell on a clean face, where a film that grows is crowded and rough. Energies are electronic, with no zero-point energy unless they say so. The slab is Al48Ni36, with its lowest 48 atoms held, in a cell of 1.00 nm² by 27.5 Å, with a dipole correction. Its k-mesh is 2×2 shifted for structures and 3×3 shifted for energies, which are extrapolated from a Gaussian smearing of 0.2 eV. Each energy had a search for lower electronic states. rev-vdW-DF2's also tested for a magnet, and the other methods have spin only where it found one. Free molecules and solids were relaxed in rev-vdW-DF2 too, in cells and meshes of their own, and each method has one cutoff for them and the slab. Atoms count as bonded within 1.22 times the sum of their covalent radii plus 0.1 Å, and hollows of different stacking aren't told apart. Wavenumbers are with the slab held still, so by the reduced mass the stretch of a bond to one of its atoms is too low, by up to about half where that atom is much the lighter.", "search": "The learned potential PET-MAD relaxed 112 starts, which were made by docking it at random sites. It then tried 96 changes to the lowest. Another learned potential relaxed 144 more starts. DFT relaxed 2 of the proposed structures.", "known_errors": ["Against 9 binding energies of H, O and small molecules on Ru, Rh and Ir, derived from measurements, the mean absolute error was 0.33 eV (29% of the mean size) in rev-vdW-DF2, 0.49 (43%) in r²SCAN+rVV10, 0.33 (29%) in optB88-vdW and 0.29 (25%) in RPBE. In rev-vdW-DF2, all of them were too strong. RPBE's error is mostly that of NH₃ and two alkanes, which it binds too weakly or not at all. In rev-vdW-DF2, 7 differences between them of over 0.2 eV (0.61 on average) were 25% off, and 100% had the right sign. So rev-vdW-DF2 missed our pass mark (0.2 eV and 25%, with differences under 50% off and 85% right in sign). Trends between faces are barely tested. No measured case had a halogen, a precursor or a large ligand, or was on Mo or a compound.", "In all 26 whole reactions that were checked against tabulated enthalpies (of metal halides, carbonyls and RuO₄), all four methods put the way from the gaseous precursor to the film too far uphill, by a mean 1.6 to 1.9 eV a molecule (47% to 57% of the mean size). Their spread doesn't show this error, and how it's shared among the steps is unknown.", "A random 75 early fragments were searched again, about three times as hard and from another seed. In rev-vdW-DF2 that found a state over 0.1 eV lower (3% of a mean formation energy) in 6 of them, by at most 0.8 eV. The larger ones among them had had about 50 to 65 starts on PET-MAD, where later ones have 112."], "first_starts_that_became_something_else_on_PET-MAD": {"NiH(CH3N(CH)CH2CH2N(CH3)CH3)*": 2}, "formation_energy_eV": {"reaction": "Ni(solid) + 6 CH4(g) + 2 NH3(g) → Ni(CH3N(CH2)CH2CH2N(CH3)CH3)* + 7.5 H2(g)", "rev-vdW-DF2": 3.32, "r²SCAN+rVV10": 4.01, "optB88-vdW": 3.13, "RPBE": 6.17, "range": "3.04 eV, 73% of their mean size (0.88 eV without RPBE)", "signs": "agree"}, "in_rev-vdW-DF2": {"bonded": "Ni to 4 Al and 1 Ni; C to 1 Al; N to 1 Al", "bonds_to_the_slab_Å": {"Ni1–Al(s)": [2.33, 2.35, 2.41, 2.42], "Ni1–Ni(s)": [2.69], "C2–Al(s)": [2.05], "N5–Al(s)": [2.15]}, "own_bonds_Å": {"C2–N5": 1.53, "N5–C6": 1.49, "N5–C10": 1.5, "C10–C13": 1.53, "Ni1–N16": 2.04, "C13–N16": 1.5, "N16–C17": 1.48, "N16–C21": 1.49}, "bader_charge_e": -2.32, "bader_charges_e": {"Ni1": -1.46, "C2": -0.37, "N5": -1.09, "C6": 0.28, "C10": 0.28, "C13": 0.28, "N16": -0.92, "C17": 0.29, "C21": 0.29}, "work_function_eV": {"clean": 4.22, "with_it": 2.8}, "d_band_centre_of_the_bonded_atoms_when_clean_eV": -1.98, "largest_move_of_a_slab_atom_Å": 0.16, "poses_and_their_eV_above_it_on_the_structures_mesh": [["Ni to 4 Al and 1 Ni; C to 1 Al; N to 1 Al", 0.0], ["Ni to 4 Al and 1 Ni; C to 1 Al; N to 1 Al", 0.28]], "structure_Å": "Ni1 0.00 0.00 1.22; C2 5.51 0.65 2.04; H3 6.47 0.23 2.38; H4 5.24 1.44 2.76; N5 4.47 -0.48 2.14; C6 4.99 -1.57 3.01; H7 4.28 -2.41 3.02; H8 5.94 -1.93 2.59; H9 5.16 -1.19 4.03; C10 3.25 0.10 2.78; H11 2.87 0.89 2.10; H12 3.58 0.62 3.70; C13 2.15 -0.91 3.10; H14 2.16 -1.74 2.38; H15 2.32 -1.33 4.12; N16 0.77 -0.34 3.07; C17 0.69 0.92 3.87; H18 1.05 0.74 4.90; H19 1.28 1.70 3.39; H20 -0.35 1.25 3.89; C21 -0.13 -1.34 3.70; H22 -0.05 -2.29 3.16; H23 -1.17 -0.99 3.63; H24 0.14 -1.48 4.77; Ni(s) -0.16 0.05 -1.46; Al(s) -0.59 2.04 0.08; Al(s) 1.82 0.57 -0.12; Al(s) -2.09 -0.40 0.06; Al(s) 0.23 -1.99 -0.02; Al(s) 5.81 1.30 0.12; Al(s) 4.24 -1.09 0.10"}, "run_times": ["a search for a fragment's poses with the learned potential PET-MAD (108 atoms): 647 s on 16 vCPUs (AMD EPYC).", "relaxations with a learned potential, and not DFT (108 atoms): 11 s on one shared H100.", "rev-vdW-DF2 relaxation of a slab, 3 runs (84 to 108 atoms): 53 to 226 s each on 16 vCPUs (AMD EPYC, Intel Xeon).", "rev-vdW-DF2 single point on a slab, with a search for lower electronic states, 3 runs (84 to 108 atoms): 37 to 377 s each on 16 vCPUs (AMD EPYC, Intel Xeon).", "r²SCAN+rVV10 single point on a slab, with a search for lower electronic states, 2 runs (84 to 108 atoms): 130 to 202 s each on 16 vCPUs (AMD EPYC, Intel Xeon).", "optB88-vdW single point on a slab, with a search for lower electronic states, 2 runs (84 to 108 atoms): 73 to 155 s each on 16 vCPUs (Intel Xeon).", "RPBE single point on a slab, with a search for lower electronic states, 2 runs (84 to 108 atoms): 44 to 47 s each on 16 vCPUs (AMD EPYC, Intel Xeon).", "rev-vdW-DF2 force constants of an adsorbate by finite differences in the DFT code, 4 runs (108 atoms): 415 to 1,076 s each on 16 vCPUs (AMD EPYC, Intel Xeon)."]}